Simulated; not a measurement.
{"formula": "Ba2Ir3Al9", "space_group": "C2/c", "property": "Mössbauer parameters", "of": {"nucleus": "193Ir"}, "method": {"name": "r²SCAN", "program": "dft", "known_error": "These runs use's own PAW data, which differ from the ground state's."}, "notes": ["Spin–orbit coupling is left out, which can move the gradients at and beside Ir. In our tests it moved some heavy elements' by next to nothing, and Bi's in Bi₂Se₃ by over half.", "The line was fitted to shifts from −2.26 to +0.26 mm/s, so one outside that range may be further off."], "caution": "Some of these results are doubtful; see the notes after them.", "values": {"sites": {"Ir1": {"isomer_shift_mm_per_s": 0.37, "quadrupole_splitting_mm_per_s": 1.04, "Vzz_1e21_V_per_m2": 6.71, "asymmetry": 0.16, "Vzz_axis": "at 74° to its shortest bond (to Al)"}, "Ir2": {"isomer_shift_mm_per_s": 0.33, "quadrupole_splitting_mm_per_s": -0.36, "Vzz_1e21_V_per_m2": -2.16, "asymmetry": 0.77, "Vzz_axis": "at 50° to its shortest bond (to Al)"}}, "mean_isomer_shift_mm_per_s": 0.34}, "structure": {"cell": {"a": 13.428, "b": 7.661, "c": 11.147, "beta": 114.31}, "sites": [["Ba", "8f", 0.1698, 0.0856, 0.248], ["Ir", "4c", 0.25, 0.25, 0], ["Ir", "8f", 0.0839, 0.2481, 0.5007], ["Al", "4e", 0, 0.3803, 0.25], ["Al", "8f", 0.0627, 0.088, 0.9354], ["Al", "8f", 0.0923, 0.4165, 0.0325], ["Al", "8f", 0.0984, 0.3153, 0.7484], ["Al", "8f", 0.2262, 0.4199, 0.443]], "relaxed_in": "r²SCAN", "starting_structure": "a calculated one from the Alexandria database"}, "ground_state": {"method": "r²SCAN", "program": "dft", "energy_above_hull_meV_per_atom": 76, "magnetic_order": "none"}, "notes_on_the_results": {"notes": ["The parameters are for atoms at rest. Velocities are for the γ ray of 73 keV. The splitting has the sign of eQVzz, for the ground level's tabulated quadrupole moment Q of +751 mb (Stone, IAEA, INDC(NDS)-0833, 2021). A site's number counts its element's sites in the structure's order.", "At Ir1, a coarser mesh of k-points changes the quadrupole splitting by 0.07 mm/s.", "At Ir2, a coarser mesh of k-points changes the quadrupole splitting by 0.04 mm/s.", "By Löwdin's projections in the DFT code, Ir1's d orbitals hold 8.15 electrons, and dxy + dx²−y² − (dxz + dyz)/2 − dz² is −0.01, with z along the axis of Vzz; Ir2's d orbitals hold 8.14 electrons, and dxy + dx²−y² − (dxz + dyz)/2 − dz² is 0.00, with z along the axis of Vzz. These counts move charge from anions to cations, so they compare only between sites with like neighbours, and to about 0.03 electron. A positive imbalance makes Vzz more positive, but uneven p orbitals, which aren't counted, often outweigh it.", "The isomer shift is against Ir metal, from the density at the nucleus by a straight line that is fitted to the measured shifts of 7 sites. So few sites make the known error itself unsure, and five of them are complex ions, which we calculated in salts of our own choice.", "The remaining notes are on the crystal's structure and ground state.", "Another structure of this formula, one built by analogy with a form of Ca₂Ir₃Al₉, in space group Cmcm, lies 28 meV per atom below the crystal."]}, "run_times": {"this_property": ["r²SCAN single point with electric field gradients (28 atoms, 192 k-points): 2.8 min on 4 vCPUs (Intel Xeon).", "r²SCAN single point with electric field gradients on a coarser k-mesh as a check (28 atoms, 98 k-points): 53 s on 4 vCPUs (Intel Xeon).", "r²SCAN single point (28 atoms, 192 k-points): 37 s on 16 vCPUs (Intel Xeon).", "Together these used 24 vCPU-minutes."]}}